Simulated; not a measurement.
{"formula": "Zr6TiIn5", "space_group": "P2/m", "property": "magnetic moments under pressure", "method": {"name": "r²SCAN, from cells of slightly less and more volume with the shape and atoms relaxed, at 0 K", "program": "dft", "known_error": "In our tests of r²SCAN on three strongly magnetic metals, the net moment's fall with pressure was within 12% of the measured one in two of them, but three times too small in YFe₂, and in 29 crystals whose d ln m/d ln V was 1 or more, another meta-GGA found no magnetic order in half, and typically differed by a factor of two in the rest."}, "notes": ["The remaining notes are on the crystal's structure and ground state.", "r²SCAN can give a metal moments that are too large, or that the real one lacks, and can choose the wrong order."], "values": {"log_moment_slope_with_log_volume": 1.18, "hydrostatic_bulk_modulus_GPa": 99.9}, "structure": {"cell": {"a": 5.365, "b": 6.33, "c": 7.714, "beta": 92.72}, "sites": [["Zr", "2i", 0, 0.2456, 0], ["Zr", "4o", 0.3409, 0.2478, 0.6698], ["Ti", "1d", 0.5, 0, 0], ["In", "1e", 0.5, 0.5, 0], ["In", "2m", 0.1699, 0, 0.328], ["In", "2n", 0.1617, 0.5, 0.3366]], "relaxed_in": "r²SCAN", "starting_structure": "a calculated one from the Alexandria database"}, "ground_state": {"method": "r²SCAN", "program": "dft", "energy_above_hull_meV_per_atom": 17, "magnetic_order": "antiferromagnetic"}, "notes_on_the_results": {"notes": ["With 2% less and more volume (steps of 0.02 in ln V), and the shape and atoms relaxed, in the same magnetic order, the pressure changes by +2.08 and −1.91 GPa, which is a bulk modulus of 99.9 GPa. Each 1% of volume changes a by 0.34%, b by 0.33% and c by 0.33%, and the angles too.", "The integral of the spin density's size, which is 0.25 μB per atom, changes by −2.36% when squeezed and by +2.36% when stretched, so d ln m/d ln V is 1.18."]}, "run_times": {"this_property": ["r²SCAN relaxation in a fixed cell, 7 runs (24 atoms, 180 k-points, spin-polarised): from 2.5 min (3 steps) to 8.5 min (4 steps) on 16 vCPUs (Intel Xeon), summing to 35 min."]}}